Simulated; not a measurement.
{"series": "infrared bands: on several surfaces: Hf(NMe₂)₄ binds at X–H and loses NMe₂ as HNMe₂", "what_changes": "the surface", "about": "These values are gathered from the members' own records, and the series may have further members that aren't given here. A pair of members is compared in the methods that have both. The methods disagree on it if two put it in opposite orders, each by more than any stated margin, and it's otherwise too close to tell if one is within that margin. Signs are counted likewise. A percentage is null where the mean size is within the margin. Agreement between methods doesn't show that they're right.", "quantities": [{"quantity": "the harmonic wavenumber of the mean C–H stretch of CH₃ on N, after the step, in cm⁻¹", "methods_and_checks": [{"for": ["4H-SiC(0001), with one H on each top Si atom", "AlN(10-10), with one OH on each top Al and one H on each top N", "Ge(100)-(2×1), with one H on each dimer atom", "Ge(100)-(2×1), with one OH and one H on each dimer, and every OH on the same side of the row", "Ge(100)-(2×1), with one SH and one H on each dimer, and every SH on the same side of the row", "Ge(111), with one H on each top Ge atom", "Si₀.₅Ge₀.₅(100), with OH on each dimer's Si and H on its Ge, on alternate sides of the row", "Si₀.₅Ge₀.₅(100)-(2×1), with one H on each dimer atom", "diamond(111), with one H on each top C atom"], "about": "Plane-wave PAW DFT on slabs in VASP 6.6.1, with each method's force constants at its own minimum, for the atoms around the named group alone. In the quantity's name, M stands for an added group's central atom, A for one of the face's own atoms other than C, N, O or a chalcogen, and Hal for a halogen. A mean is over r²SCAN+rVV10's modes of that motion, by our code's assignment, whatever their phase or intensity, so neither it nor a highest mode need be where a member's band peaks. The other methods' modes are matched to those. Anharmonicity, which these values lack, lowers a stretch of H by about 4%, or more if it's hydrogen-bonded. Against 31 measured bands of groups on semiconductors, r²SCAN+rVV10's wavenumbers (with anharmonicity for stretches of H, and otherwise harmonic) are a median 0.6% off, or 12 cm⁻¹, with 12 too high. 30 are within 6%, and the worst is 7% off. Of 23 differences of 20 cm⁻¹ or more between like bands, 23 have the right sign, and their median error is 30%. That passed our marks, which were a median of 2.5%, nine in ten within 6%, four signs in five, and differences to 50%."}, {"for": ["β-Si₃N₄(0001) with 6.0 OH and 6.0 NH per nm²"], "about": "Plane-wave PAW DFT on slabs in VASP 6.6.1, with each method's force constants at its own minimum, for the atoms around the named group alone. In the quantity's name, M stands for an added group's central atom, A for one of the face's own atoms other than C, N, O or a chalcogen, and Hal for a halogen. A mean is over r²SCAN+rVV10's modes of that motion, by our code's assignment, whatever their phase or intensity, so neither it nor a highest mode need be where a member's band peaks. The other methods' modes are matched to those. Anharmonicity, which these values lack, lowers a stretch of H by about 4%, or more if it's hydrogen-bonded. Against 27 measured bands of groups on oxides and nitrides, mostly as powders or films, r²SCAN+rVV10's wavenumbers (with anharmonicity for stretches of H, and otherwise harmonic) are a median 1.5% off, or 27 cm⁻¹, with 11 too high. 25 are within 6%, and the worst is 9% off. Of 24 differences of 20 cm⁻¹ or more between like bands, 19 have the right sign, and their median error is 60%. 2 more measured bands couldn't be matched with a calculated one. 1 hadn't finished, and couldn't turn the verdict. That missed our marks, which were a median of 2.5%, nine in ten within 6%, four signs in five, and differences to 50%."}], "members": [{"member": "4H-SiC(0001), with one H on each top Si atom", "r²SCAN+rVV10": 3006.0, "rev-vdW-DF2": 2927.0, "PBEsol": 2930.0}, {"member": "AlN(10-10), with one OH on each top Al and one H on each top N", "note": "Its own record lists a doubt.", "r²SCAN+rVV10": 2971.0, "rev-vdW-DF2": 2891.0, "PBEsol": 2898.0}, {"member": "Ge(100)-(2×1), with one H on each dimer atom", "r²SCAN+rVV10": 2989.0, "rev-vdW-DF2": 2910.0, "PBEsol": 2916.0}, {"member": "Ge(100)-(2×1), with one OH and one H on each dimer, and every OH on the same side of the row", "r²SCAN+rVV10": 2986.0, "rev-vdW-DF2": 2906.0, "PBEsol": 2920.0}, {"member": "Ge(100)-(2×1), with one SH and one H on each dimer, and every SH on the same side of the row", "r²SCAN+rVV10": 2991.0, "rev-vdW-DF2": 2910.0, "PBEsol": 2918.0}, {"member": "Ge(111), with one H on each top Ge atom", "r²SCAN+rVV10": 2998.0, "rev-vdW-DF2": 2917.0, "PBEsol": 2922.0}, {"member": "Si₀.₅Ge₀.₅(100), with OH on each dimer's Si and H on its Ge, on alternate sides of the row", "r²SCAN+rVV10": 2980.0, "rev-vdW-DF2": 2900.0, "PBEsol": 2910.0}, {"member": "Si₀.₅Ge₀.₅(100)-(2×1), with one H on each dimer atom", "r²SCAN+rVV10": 2987.0, "rev-vdW-DF2": 2907.0, "PBEsol": 2915.0}, {"member": "diamond(111), with one H on each top C atom", "r²SCAN+rVV10": 2993.0, "rev-vdW-DF2": 2911.0, "PBEsol": 2919.0}, {"member": "β-Si₃N₄(0001) with 6.0 OH and 6.0 NH per nm²", "r²SCAN+rVV10": 3002.0, "rev-vdW-DF2": 2920.0, "PBEsol": 2928.0}], "agreement": {"margin": 10.0, "all methods": {"on_each_member's_sign": {"agree": 10, "disagree": 0}, "on_each_pair's_order": {"agree": 16, "disagree": 0, "too_close_to_tell": 29}}, "rev-vdW-DF2 against r²SCAN+rVV10": {"on_each_member's_sign": {"agree": 10, "disagree": 0}, "on_each_pair's_order": {"agree": 20, "disagree": 0, "too_close_to_tell": 25}, "mean_difference": -80.4, "mean_absolute_difference_as_percent_of_the_mean_size": 2.7, "mean_absolute_difference_in_changes_between_members_as_percent_of_their_mean_size": 10.2}, "PBEsol against r²SCAN+rVV10": {"on_each_member's_sign": {"agree": 10, "disagree": 0}, "on_each_pair's_order": {"agree": 17, "disagree": 0, "too_close_to_tell": 28}, "mean_difference": -72.7, "mean_absolute_difference_as_percent_of_the_mean_size": 2.4, "mean_absolute_difference_in_changes_between_members_as_percent_of_their_mean_size": 26.4}}}, {"quantity": "the harmonic wavenumber of the highest heavy-atom stretch of CH₃ on N, after the step, in cm⁻¹", "methods_and_checks": [{"for": ["4H-SiC(0001), with one H on each top Si atom", "4H-SiC(0001), with one OH on each top Si atom", "AlN(10-10), with one NH₂ on each top Al and one H on each top N", "AlN(10-10), with one OH on each top Al and one H on each top N", "Ge(100)-(2×1), with one OH and one H on each dimer, and every OH on the same side of the row", "Ge(100)-(2×1), with one SH and one H on each dimer, and every SH on the same side of the row", "Ge(111), with one H on each top Ge atom", "Si₀.₅Ge₀.₅(100), with OH on each dimer's Si and H on its Ge, on alternate sides of the row", "Si₀.₅Ge₀.₅(100)-(2×1), with one H on each dimer atom", "diamond(111), with one H on each top C atom"], "about": "Plane-wave PAW DFT on slabs in VASP 6.6.1, with each method's force constants at its own minimum, for the atoms around the named group alone. In the quantity's name, M stands for an added group's central atom, A for one of the face's own atoms other than C, N, O or a chalcogen, and Hal for a halogen. A mean is over r²SCAN+rVV10's modes of that motion, by our code's assignment, whatever their phase or intensity, so neither it nor a highest mode need be where a member's band peaks. The other methods' modes are matched to those. Anharmonicity, which these values lack, lowers a stretch of H by about 4%, or more if it's hydrogen-bonded. Against 31 measured bands of groups on semiconductors, r²SCAN+rVV10's wavenumbers (with anharmonicity for stretches of H, and otherwise harmonic) are a median 0.6% off, or 12 cm⁻¹, with 12 too high. 30 are within 6%, and the worst is 7% off. Of 23 differences of 20 cm⁻¹ or more between like bands, 23 have the right sign, and their median error is 30%. That passed our marks, which were a median of 2.5%, nine in ten within 6%, four signs in five, and differences to 50%."}, {"for": ["amorphous Si₃N₄ with 4.3 NH₂ and 4.3 NH per nm²", "hydroxylated MgO(111), with 13.1 bridging OH per nm²", "β-Si₃N₄(0001) with 6.0 NH₂ and 6.0 NH per nm²", "β-Si₃N₄(0001) with 6.0 OH and 6.0 NH per nm²", "β-Si₃N₄(10-10) with 4.5 NH₂ and 4.5 NH per nm²"], "about": "Plane-wave PAW DFT on slabs in VASP 6.6.1, with each method's force constants at its own minimum, for the atoms around the named group alone. In the quantity's name, M stands for an added group's central atom, A for one of the face's own atoms other than C, N, O or a chalcogen, and Hal for a halogen. A mean is over r²SCAN+rVV10's modes of that motion, by our code's assignment, whatever their phase or intensity, so neither it nor a highest mode need be where a member's band peaks. The other methods' modes are matched to those. Anharmonicity, which these values lack, lowers a stretch of H by about 4%, or more if it's hydrogen-bonded. Against 27 measured bands of groups on oxides and nitrides, mostly as powders or films, r²SCAN+rVV10's wavenumbers (with anharmonicity for stretches of H, and otherwise harmonic) are a median 1.5% off, or 27 cm⁻¹, with 11 too high. 25 are within 6%, and the worst is 9% off. Of 24 differences of 20 cm⁻¹ or more between like bands, 19 have the right sign, and their median error is 60%. 2 more measured bands couldn't be matched with a calculated one. 1 hadn't finished, and couldn't turn the verdict. That missed our marks, which were a median of 2.5%, nine in ten within 6%, four signs in five, and differences to 50%."}], "members": [{"member": "4H-SiC(0001), with one H on each top Si atom", "r²SCAN+rVV10": 1159.0, "rev-vdW-DF2": 1130.0, "PBEsol": 1167.0}, {"member": "4H-SiC(0001), with one OH on each top Si atom", "r²SCAN+rVV10": 1164.0, "rev-vdW-DF2": 1138.0}, {"member": "AlN(10-10), with one NH₂ on each top Al and one H on each top N", "note": "Its own record lists a doubt.", "r²SCAN+rVV10": 1179.0, "rev-vdW-DF2": 1152.0, "PBEsol": 1180.0}, {"member": "AlN(10-10), with one OH on each top Al and one H on each top N", "note": "Its own record lists a doubt.", "r²SCAN+rVV10": 1176.0, "rev-vdW-DF2": 1150.0, "PBEsol": 1181.0}, {"member": "Ge(100)-(2×1), with one OH and one H on each dimer, and every OH on the same side of the row", "r²SCAN+rVV10": 1181.0, "rev-vdW-DF2": 1155.0, "PBEsol": 1180.0}, {"member": "Ge(100)-(2×1), with one SH and one H on each dimer, and every SH on the same side of the row", "r²SCAN+rVV10": 1182.0, "rev-vdW-DF2": 1155.0, "PBEsol": 1182.0}, {"member": "Ge(111), with one H on each top Ge atom", "r²SCAN+rVV10": 1178.0, "rev-vdW-DF2": 1150.0, "PBEsol": 1177.0}, {"member": "Si₀.₅Ge₀.₅(100), with OH on each dimer's Si and H on its Ge, on alternate sides of the row", "r²SCAN+rVV10": 1186.0, "rev-vdW-DF2": 1159.0, "PBEsol": 1181.0}, {"member": "Si₀.₅Ge₀.₅(100)-(2×1), with one H on each dimer atom", "r²SCAN+rVV10": 1191.0, "rev-vdW-DF2": 1163.0, "PBEsol": 1186.0}, {"member": "amorphous Si₃N₄ with 4.3 NH₂ and 4.3 NH per nm²", "r²SCAN+rVV10": 1167.0, "rev-vdW-DF2": 1142.0, "PBEsol": 1175.0}, {"member": "diamond(111), with one H on each top C atom", "r²SCAN+rVV10": 1159.0, "rev-vdW-DF2": 1133.0, "PBEsol": 1168.0}, {"member": "hydroxylated MgO(111), with 13.1 bridging OH per nm²", "r²SCAN+rVV10": 1169.0, "rev-vdW-DF2": 1143.0, "PBEsol": 1174.0}, {"member": "β-Si₃N₄(0001) with 6.0 NH₂ and 6.0 NH per nm²", "r²SCAN+rVV10": 1173.0, "rev-vdW-DF2": 1148.0, "PBEsol": 1178.0}, {"member": "β-Si₃N₄(0001) with 6.0 OH and 6.0 NH per nm²", "r²SCAN+rVV10": 1180.0, "rev-vdW-DF2": 1153.0, "PBEsol": 1179.0}, {"member": "β-Si₃N₄(10-10) with 4.5 NH₂ and 4.5 NH per nm²", "r²SCAN+rVV10": 1179.0, "rev-vdW-DF2": 1152.0, "PBEsol": 1180.0}], "agreement": {"margin": 10.0, "all methods": {"on_each_member's_sign": {"agree": 15, "disagree": 0}, "on_each_pair's_order": {"agree": 28, "disagree": 0, "too_close_to_tell": 77}}, "rev-vdW-DF2 against r²SCAN+rVV10": {"on_each_member's_sign": {"agree": 15, "disagree": 0}, "on_each_pair's_order": {"agree": 44, "disagree": 0, "too_close_to_tell": 61}, "mean_difference": -26.7, "mean_absolute_difference_as_percent_of_the_mean_size": 2.3, "mean_absolute_difference_in_changes_between_members_as_percent_of_their_mean_size": 11.4}, "PBEsol against r²SCAN+rVV10": {"on_each_member's_sign": {"agree": 14, "disagree": 0}, "on_each_pair's_order": {"agree": 19, "disagree": 0, "too_close_to_tell": 72}, "mean_difference": 2.07, "mean_absolute_difference_as_percent_of_the_mean_size": 0.3, "mean_absolute_difference_in_changes_between_members_as_percent_of_their_mean_size": 50.5}}}, {"quantity": "the harmonic wavenumber of the mean umbrella of CH₃ on N, after the step, in cm⁻¹", "methods_and_checks": [{"for": ["4H-SiC(0001), with one H on each top Si atom", "4H-SiC(0001), with one OH on each top Si atom", "AlN(10-10), with one NH₂ on each top Al and one H on each top N", "AlN(10-10), with one OH on each top Al and one H on each top N", "Ge(100)-(2×1), with one H on each dimer atom", "Ge(100)-(2×1), with one OH and one H on each dimer, and every OH on the same side of the row", "Ge(100)-(2×1), with one SH and one H on each dimer, and every SH on the same side of the row", "Ge(111), with one H on each top Ge atom", "Si₀.₅Ge₀.₅(100), with OH on each dimer's Si and H on its Ge, on alternate sides of the row", "Si₀.₅Ge₀.₅(100)-(2×1), with one H on each dimer atom", "diamond(111), with one H on each top C atom"], "about": "Plane-wave PAW DFT on slabs in VASP 6.6.1, with each method's force constants at its own minimum, for the atoms around the named group alone. In the quantity's name, M stands for an added group's central atom, A for one of the face's own atoms other than C, N, O or a chalcogen, and Hal for a halogen. A mean is over r²SCAN+rVV10's modes of that motion, by our code's assignment, whatever their phase or intensity, so neither it nor a highest mode need be where a member's band peaks. The other methods' modes are matched to those. Anharmonicity, which these values lack, lowers a stretch of H by about 4%, or more if it's hydrogen-bonded. Against 31 measured bands of groups on semiconductors, r²SCAN+rVV10's wavenumbers (with anharmonicity for stretches of H, and otherwise harmonic) are a median 0.6% off, or 12 cm⁻¹, with 12 too high. 30 are within 6%, and the worst is 7% off. Of 23 differences of 20 cm⁻¹ or more between like bands, 23 have the right sign, and their median error is 30%. That passed our marks, which were a median of 2.5%, nine in ten within 6%, four signs in five, and differences to 50%."}, {"for": ["amorphous Si₃N₄ with 4.3 NH₂ and 4.3 NH per nm²", "hydroxylated MgO(111), with 13.1 bridging OH per nm²", "β-Si₃N₄(0001) with 6.0 NH₂ and 6.0 NH per nm²", "β-Si₃N₄(0001) with 6.0 OH and 6.0 NH per nm²", "β-Si₃N₄(10-10) with 4.5 NH₂ and 4.5 NH per nm²"], "about": "Plane-wave PAW DFT on slabs in VASP 6.6.1, with each method's force constants at its own minimum, for the atoms around the named group alone. In the quantity's name, M stands for an added group's central atom, A for one of the face's own atoms other than C, N, O or a chalcogen, and Hal for a halogen. A mean is over r²SCAN+rVV10's modes of that motion, by our code's assignment, whatever their phase or intensity, so neither it nor a highest mode need be where a member's band peaks. The other methods' modes are matched to those. Anharmonicity, which these values lack, lowers a stretch of H by about 4%, or more if it's hydrogen-bonded. Against 27 measured bands of groups on oxides and nitrides, mostly as powders or films, r²SCAN+rVV10's wavenumbers (with anharmonicity for stretches of H, and otherwise harmonic) are a median 1.5% off, or 27 cm⁻¹, with 11 too high. 25 are within 6%, and the worst is 9% off. Of 24 differences of 20 cm⁻¹ or more between like bands, 19 have the right sign, and their median error is 60%. 2 more measured bands couldn't be matched with a calculated one. 1 hadn't finished, and couldn't turn the verdict. That missed our marks, which were a median of 2.5%, nine in ten within 6%, four signs in five, and differences to 50%."}], "members": [{"member": "4H-SiC(0001), with one H on each top Si atom", "r²SCAN+rVV10": 1436.0, "rev-vdW-DF2": 1396.0, "PBEsol": 1372.0}, {"member": "4H-SiC(0001), with one OH on each top Si atom", "r²SCAN+rVV10": 1437.0, "rev-vdW-DF2": 1397.0}, {"member": "AlN(10-10), with one NH₂ on each top Al and one H on each top N", "note": "Its own record lists a doubt.", "r²SCAN+rVV10": 1431.0, "rev-vdW-DF2": 1392.0, "PBEsol": 1366.0}, {"member": "AlN(10-10), with one OH on each top Al and one H on each top N", "note": "Its own record lists a doubt.", "r²SCAN+rVV10": 1431.0, "rev-vdW-DF2": 1392.0, "PBEsol": 1366.0}, {"member": "Ge(100)-(2×1), with one H on each dimer atom", "r²SCAN+rVV10": 1439.0, "rev-vdW-DF2": 1401.0, "PBEsol": 1378.0}, {"member": "Ge(100)-(2×1), with one OH and one H on each dimer, and every OH on the same side of the row", "r²SCAN+rVV10": 1439.0, "rev-vdW-DF2": 1400.0, "PBEsol": 1377.0}, {"member": "Ge(100)-(2×1), with one SH and one H on each dimer, and every SH on the same side of the row", "r²SCAN+rVV10": 1440.0, "rev-vdW-DF2": 1400.0, "PBEsol": 1377.0}, {"member": "Ge(111), with one H on each top Ge atom", "r²SCAN+rVV10": 1439.0, "rev-vdW-DF2": 1400.0, "PBEsol": 1374.0}, {"member": "Si₀.₅Ge₀.₅(100), with OH on each dimer's Si and H on its Ge, on alternate sides of the row", "r²SCAN+rVV10": 1438.0, "rev-vdW-DF2": 1399.0, "PBEsol": 1376.0}, {"member": "Si₀.₅Ge₀.₅(100)-(2×1), with one H on each dimer atom", "r²SCAN+rVV10": 1439.0, "rev-vdW-DF2": 1399.0, "PBEsol": 1375.0}, {"member": "amorphous Si₃N₄ with 4.3 NH₂ and 4.3 NH per nm²", "r²SCAN+rVV10": 1430.0, "rev-vdW-DF2": 1391.0, "PBEsol": 1365.0}, {"member": "diamond(111), with one H on each top C atom", "r²SCAN+rVV10": 1435.0, "rev-vdW-DF2": 1396.0, "PBEsol": 1371.0}, {"member": "hydroxylated MgO(111), with 13.1 bridging OH per nm²", "r²SCAN+rVV10": 1428.0, "rev-vdW-DF2": 1387.0, "PBEsol": 1364.0}, {"member": "β-Si₃N₄(0001) with 6.0 NH₂ and 6.0 NH per nm²", "r²SCAN+rVV10": 1430.0, "rev-vdW-DF2": 1391.0, "PBEsol": 1364.0}, {"member": "β-Si₃N₄(0001) with 6.0 OH and 6.0 NH per nm²", "r²SCAN+rVV10": 1439.0, "rev-vdW-DF2": 1400.0, "PBEsol": 1377.0}, {"member": "β-Si₃N₄(10-10) with 4.5 NH₂ and 4.5 NH per nm²", "r²SCAN+rVV10": 1430.0, "rev-vdW-DF2": 1391.0, "PBEsol": 1367.0}], "agreement": {"margin": 10.0, "all methods": {"on_each_member's_sign": {"agree": 16, "disagree": 0}, "on_each_pair's_order": {"agree": 5, "disagree": 0, "too_close_to_tell": 115}}, "rev-vdW-DF2 against r²SCAN+rVV10": {"on_each_member's_sign": {"agree": 16, "disagree": 0}, "on_each_pair's_order": {"agree": 6, "disagree": 0, "too_close_to_tell": 114}, "mean_difference": -39.3, "mean_absolute_difference_as_percent_of_the_mean_size": 2.7, "mean_absolute_difference_in_changes_between_members_as_percent_of_their_mean_size": null}, "PBEsol against r²SCAN+rVV10": {"on_each_member's_sign": {"agree": 15, "disagree": 0}, "on_each_pair's_order": {"agree": 5, "disagree": 0, "too_close_to_tell": 100}, "mean_difference": -63.7, "mean_absolute_difference_as_percent_of_the_mean_size": 4.4, "mean_absolute_difference_in_changes_between_members_as_percent_of_their_mean_size": null}}}, {"quantity": "the harmonic wavenumber of the mean O–H stretch of hydrogen-bonded OH on A and M, after the step, in cm⁻¹", "methods_and_checks": ["Plane-wave PAW DFT on slabs in VASP 6.6.1, with each method's force constants at its own minimum, for the atoms around the named group alone. In the quantity's name, M stands for an added group's central atom, A for one of the face's own atoms other than C, N, O or a chalcogen, and Hal for a halogen. A mean is over r²SCAN+rVV10's modes of that motion, by our code's assignment, whatever their phase or intensity, so neither it nor a highest mode need be where a member's band peaks. The other methods' modes are matched to those. Anharmonicity, which these values lack, lowers a stretch of H by about 4%, or more if it's hydrogen-bonded. Against 31 measured bands of groups on semiconductors, r²SCAN+rVV10's wavenumbers (with anharmonicity for stretches of H, and otherwise harmonic) are a median 0.6% off, or 12 cm⁻¹, with 12 too high. 30 are within 6%, and the worst is 7% off. Of 23 differences of 20 cm⁻¹ or more between like bands, 23 have the right sign, and their median error is 30%. That passed our marks, which were a median of 2.5%, nine in ten within 6%, four signs in five, and differences to 50%."], "members": [{"member": "4H-SiC(0001), with one OH on each top Si atom", "note": "Here it's the mean O–H stretch of hydrogen-bonded OH on Hf and Si.", "r²SCAN+rVV10": 3499.0, "rev-vdW-DF2": 3314.0}, {"member": "AlN(10-10), with one OH on each top Al and one H on each top N", "note": "Here it's the mean O–H stretch of hydrogen-bonded OH on Al and Hf. Its own record lists a doubt.", "r²SCAN+rVV10": 3530.0, "rev-vdW-DF2": 3387.0, "PBEsol": 3343.0}], "agreement": {"margin": 10.0, "all methods": {"on_each_member's_sign": {"agree": 2, "disagree": 0}, "on_each_pair's_order": {"agree": 1, "disagree": 0}}, "rev-vdW-DF2 against r²SCAN+rVV10": {"on_each_member's_sign": {"agree": 2, "disagree": 0}, "on_each_pair's_order": {"agree": 1, "disagree": 0}, "mean_difference": -164.0, "mean_absolute_difference_as_percent_of_the_mean_size": 4.7, "mean_absolute_difference_in_changes_between_members_as_percent_of_their_mean_size": 135.5}}}, {"quantity": "the harmonic wavenumber of the highest heavy-atom stretch of O on A and M, after the step, in cm⁻¹", "methods_and_checks": [{"for": ["4H-SiC(0001), with one OH on each top Si atom", "AlN(10-10), with one OH on each top Al and one H on each top N", "Ge(100)-(2×1), with one OH and one H on each dimer, and every OH on the same side of the row", "Si₀.₅Ge₀.₅(100), with OH on each dimer's Si and H on its Ge, on alternate sides of the row"], "about": "Plane-wave PAW DFT on slabs in VASP 6.6.1, with each method's force constants at its own minimum, for the atoms around the named group alone. In the quantity's name, M stands for an added group's central atom, A for one of the face's own atoms other than C, N, O or a chalcogen, and Hal for a halogen. A mean is over r²SCAN+rVV10's modes of that motion, by our code's assignment, whatever their phase or intensity, so neither it nor a highest mode need be where a member's band peaks. The other methods' modes are matched to those. Anharmonicity, which these values lack, lowers a stretch of H by about 4%, or more if it's hydrogen-bonded. Against 31 measured bands of groups on semiconductors, r²SCAN+rVV10's wavenumbers (with anharmonicity for stretches of H, and otherwise harmonic) are a median 0.6% off, or 12 cm⁻¹, with 12 too high. 30 are within 6%, and the worst is 7% off. Of 23 differences of 20 cm⁻¹ or more between like bands, 23 have the right sign, and their median error is 30%. That passed our marks, which were a median of 2.5%, nine in ten within 6%, four signs in five, and differences to 50%."}, {"for": ["β-Si₃N₄(0001) with 6.0 OH and 6.0 NH per nm²"], "about": "Plane-wave PAW DFT on slabs in VASP 6.6.1, with each method's force constants at its own minimum, for the atoms around the named group alone. In the quantity's name, M stands for an added group's central atom, A for one of the face's own atoms other than C, N, O or a chalcogen, and Hal for a halogen. A mean is over r²SCAN+rVV10's modes of that motion, by our code's assignment, whatever their phase or intensity, so neither it nor a highest mode need be where a member's band peaks. The other methods' modes are matched to those. Anharmonicity, which these values lack, lowers a stretch of H by about 4%, or more if it's hydrogen-bonded. Against 27 measured bands of groups on oxides and nitrides, mostly as powders or films, r²SCAN+rVV10's wavenumbers (with anharmonicity for stretches of H, and otherwise harmonic) are a median 1.5% off, or 27 cm⁻¹, with 11 too high. 25 are within 6%, and the worst is 9% off. Of 24 differences of 20 cm⁻¹ or more between like bands, 19 have the right sign, and their median error is 60%. 2 more measured bands couldn't be matched with a calculated one. 1 hadn't finished, and couldn't turn the verdict. That missed our marks, which were a median of 2.5%, nine in ten within 6%, four signs in five, and differences to 50%."}], "members": [{"member": "4H-SiC(0001), with one OH on each top Si atom", "note": "Here it's the highest heavy-atom stretch of O on Hf and Si.", "r²SCAN+rVV10": 998.0, "rev-vdW-DF2": 968.0}, {"member": "AlN(10-10), with one OH on each top Al and one H on each top N", "note": "Here it's the highest heavy-atom stretch of O on Al and Hf. Its own record lists a doubt.", "r²SCAN+rVV10": 901.0, "rev-vdW-DF2": 864.0, "PBEsol": 867.0}, {"member": "Ge(100)-(2×1), with one OH and one H on each dimer, and every OH on the same side of the row", "note": "Here it's the highest heavy-atom stretch of O on Ge and Hf.", "r²SCAN+rVV10": 869.0, "rev-vdW-DF2": 834.0, "PBEsol": 845.0}, {"member": "Si₀.₅Ge₀.₅(100), with OH on each dimer's Si and H on its Ge, on alternate sides of the row", "note": "Here it's the highest heavy-atom stretch of O on Hf and Si.", "r²SCAN+rVV10": 1015.0, "rev-vdW-DF2": 980.0, "PBEsol": 989.0}, {"member": "β-Si₃N₄(0001) with 6.0 OH and 6.0 NH per nm²", "note": "Here it's the highest heavy-atom stretch of O on Hf and Si.", "r²SCAN+rVV10": 1008.0, "rev-vdW-DF2": 972.0, "PBEsol": 978.0}], "agreement": {"margin": 10.0, "all methods": {"on_each_member's_sign": {"agree": 5, "disagree": 0}, "on_each_pair's_order": {"agree": 8, "disagree": 0, "too_close_to_tell": 2}}, "rev-vdW-DF2 against r²SCAN+rVV10": {"on_each_member's_sign": {"agree": 5, "disagree": 0}, "on_each_pair's_order": {"agree": 8, "disagree": 0, "too_close_to_tell": 2}, "mean_difference": -34.6, "mean_absolute_difference_as_percent_of_the_mean_size": 3.6, "mean_absolute_difference_in_changes_between_members_as_percent_of_their_mean_size": 3.8}, "PBEsol against r²SCAN+rVV10": {"on_each_member's_sign": {"agree": 4, "disagree": 0}, "on_each_pair's_order": {"agree": 5, "disagree": 0, "too_close_to_tell": 1}, "mean_difference": -28.5, "mean_absolute_difference_as_percent_of_the_mean_size": 3.0, "mean_absolute_difference_in_changes_between_members_as_percent_of_their_mean_size": 6.2}}}, {"quantity": "the harmonic wavenumber of the highest heavy-atom stretch of OH on A and M, after the step, in cm⁻¹", "methods_and_checks": ["Plane-wave PAW DFT on slabs in VASP 6.6.1, with each method's force constants at its own minimum, for the atoms around the named group alone. In the quantity's name, M stands for an added group's central atom, A for one of the face's own atoms other than C, N, O or a chalcogen, and Hal for a halogen. A mean is over r²SCAN+rVV10's modes of that motion, by our code's assignment, whatever their phase or intensity, so neither it nor a highest mode need be where a member's band peaks. The other methods' modes are matched to those. Anharmonicity, which these values lack, lowers a stretch of H by about 4%, or more if it's hydrogen-bonded. Against 31 measured bands of groups on semiconductors, r²SCAN+rVV10's wavenumbers (with anharmonicity for stretches of H, and otherwise harmonic) are a median 0.6% off, or 12 cm⁻¹, with 12 too high. 30 are within 6%, and the worst is 7% off. Of 23 differences of 20 cm⁻¹ or more between like bands, 23 have the right sign, and their median error is 30%. That passed our marks, which were a median of 2.5%, nine in ten within 6%, four signs in five, and differences to 50%."], "members": [{"member": "4H-SiC(0001), with one OH on each top Si atom", "note": "Here it's the highest heavy-atom stretch of OH on Hf and Si.", "r²SCAN+rVV10": 790.0, "rev-vdW-DF2": 759.0}, {"member": "AlN(10-10), with one OH on each top Al and one H on each top N", "note": "Here it's the highest heavy-atom stretch of OH on Al and Hf. Its own record lists a doubt.", "r²SCAN+rVV10": 756.0, "rev-vdW-DF2": 726.0, "PBEsol": 724.0}], "agreement": {"margin": 10.0, "all methods": {"on_each_member's_sign": {"agree": 2, "disagree": 0}, "on_each_pair's_order": {"agree": 1, "disagree": 0}}, "rev-vdW-DF2 against r²SCAN+rVV10": {"on_each_member's_sign": {"agree": 2, "disagree": 0}, "on_each_pair's_order": {"agree": 1, "disagree": 0}, "mean_difference": -30.5, "mean_absolute_difference_as_percent_of_the_mean_size": 3.9, "mean_absolute_difference_in_changes_between_members_as_percent_of_their_mean_size": 2.9}}}, {"quantity": "the harmonic wavenumber of the mean N–H stretch of hydrogen-bonded NH₂ on A, after the step, in cm⁻¹", "methods_and_checks": [{"for": ["AlN(10-10), with one NH₂ on each top Al and one H on each top N"], "about": "Plane-wave PAW DFT on slabs in VASP 6.6.1, with each method's force constants at its own minimum, for the atoms around the named group alone. In the quantity's name, M stands for an added group's central atom, A for one of the face's own atoms other than C, N, O or a chalcogen, and Hal for a halogen. A mean is over r²SCAN+rVV10's modes of that motion, by our code's assignment, whatever their phase or intensity, so neither it nor a highest mode need be where a member's band peaks. The other methods' modes are matched to those. Anharmonicity, which these values lack, lowers a stretch of H by about 4%, or more if it's hydrogen-bonded. Against 31 measured bands of groups on semiconductors, r²SCAN+rVV10's wavenumbers (with anharmonicity for stretches of H, and otherwise harmonic) are a median 0.6% off, or 12 cm⁻¹, with 12 too high. 30 are within 6%, and the worst is 7% off. Of 23 differences of 20 cm⁻¹ or more between like bands, 23 have the right sign, and their median error is 30%. That passed our marks, which were a median of 2.5%, nine in ten within 6%, four signs in five, and differences to 50%."}, {"for": ["β-Si₃N₄(0001) with 6.0 NH₂ and 6.0 NH per nm²"], "about": "Plane-wave PAW DFT on slabs in VASP 6.6.1, with each method's force constants at its own minimum, for the atoms around the named group alone. In the quantity's name, M stands for an added group's central atom, A for one of the face's own atoms other than C, N, O or a chalcogen, and Hal for a halogen. A mean is over r²SCAN+rVV10's modes of that motion, by our code's assignment, whatever their phase or intensity, so neither it nor a highest mode need be where a member's band peaks. The other methods' modes are matched to those. Anharmonicity, which these values lack, lowers a stretch of H by about 4%, or more if it's hydrogen-bonded. Against 27 measured bands of groups on oxides and nitrides, mostly as powders or films, r²SCAN+rVV10's wavenumbers (with anharmonicity for stretches of H, and otherwise harmonic) are a median 1.5% off, or 27 cm⁻¹, with 11 too high. 25 are within 6%, and the worst is 9% off. Of 24 differences of 20 cm⁻¹ or more between like bands, 19 have the right sign, and their median error is 60%. 2 more measured bands couldn't be matched with a calculated one. 1 hadn't finished, and couldn't turn the verdict. That missed our marks, which were a median of 2.5%, nine in ten within 6%, four signs in five, and differences to 50%."}], "members": [{"member": "AlN(10-10), with one NH₂ on each top Al and one H on each top N", "note": "Here it's the mean N–H stretch of hydrogen-bonded NH₂ on Al. Its own record lists a doubt.", "r²SCAN+rVV10": 3489.0, "rev-vdW-DF2": 3372.0, "PBEsol": 3358.0}, {"member": "β-Si₃N₄(0001) with 6.0 NH₂ and 6.0 NH per nm²", "note": "Here it's the mean N–H stretch of hydrogen-bonded NH₂ on Si.", "r²SCAN+rVV10": 3480.0, "rev-vdW-DF2": 3367.0, "PBEsol": 3342.0}], "agreement": {"margin": 10.0, "all methods": {"on_each_member's_sign": {"agree": 2, "disagree": 0}, "on_each_pair's_order": {"agree": 0, "disagree": 0, "too_close_to_tell": 1}}, "rev-vdW-DF2 against r²SCAN+rVV10": {"on_each_member's_sign": {"agree": 2, "disagree": 0}, "on_each_pair's_order": {"agree": 0, "disagree": 0, "too_close_to_tell": 1}, "mean_difference": -115.0, "mean_absolute_difference_as_percent_of_the_mean_size": 3.3, "mean_absolute_difference_in_changes_between_members_as_percent_of_their_mean_size": null}, "PBEsol against r²SCAN+rVV10": {"on_each_member's_sign": {"agree": 2, "disagree": 0}, "on_each_pair's_order": {"agree": 0, "disagree": 0, "too_close_to_tell": 1}, "mean_difference": -134.0, "mean_absolute_difference_as_percent_of_the_mean_size": 3.9, "mean_absolute_difference_in_changes_between_members_as_percent_of_their_mean_size": null}}}, {"quantity": "the harmonic wavenumber of the mean N–H stretch of weakly hydrogen-bonded NH₂ on A and M, after the step, in cm⁻¹", "methods_and_checks": [{"for": ["AlN(10-10), with one NH₂ on each top Al and one H on each top N"], "about": "Plane-wave PAW DFT on slabs in VASP 6.6.1, with each method's force constants at its own minimum, for the atoms around the named group alone. In the quantity's name, M stands for an added group's central atom, A for one of the face's own atoms other than C, N, O or a chalcogen, and Hal for a halogen. A mean is over r²SCAN+rVV10's modes of that motion, by our code's assignment, whatever their phase or intensity, so neither it nor a highest mode need be where a member's band peaks. The other methods' modes are matched to those. Anharmonicity, which these values lack, lowers a stretch of H by about 4%, or more if it's hydrogen-bonded. Against 31 measured bands of groups on semiconductors, r²SCAN+rVV10's wavenumbers (with anharmonicity for stretches of H, and otherwise harmonic) are a median 0.6% off, or 12 cm⁻¹, with 12 too high. 30 are within 6%, and the worst is 7% off. Of 23 differences of 20 cm⁻¹ or more between like bands, 23 have the right sign, and their median error is 30%. That passed our marks, which were a median of 2.5%, nine in ten within 6%, four signs in five, and differences to 50%."}, {"for": ["β-Si₃N₄(0001) with 6.0 NH₂ and 6.0 NH per nm²"], "about": "Plane-wave PAW DFT on slabs in VASP 6.6.1, with each method's force constants at its own minimum, for the atoms around the named group alone. In the quantity's name, M stands for an added group's central atom, A for one of the face's own atoms other than C, N, O or a chalcogen, and Hal for a halogen. A mean is over r²SCAN+rVV10's modes of that motion, by our code's assignment, whatever their phase or intensity, so neither it nor a highest mode need be where a member's band peaks. The other methods' modes are matched to those. Anharmonicity, which these values lack, lowers a stretch of H by about 4%, or more if it's hydrogen-bonded. Against 27 measured bands of groups on oxides and nitrides, mostly as powders or films, r²SCAN+rVV10's wavenumbers (with anharmonicity for stretches of H, and otherwise harmonic) are a median 1.5% off, or 27 cm⁻¹, with 11 too high. 25 are within 6%, and the worst is 9% off. Of 24 differences of 20 cm⁻¹ or more between like bands, 19 have the right sign, and their median error is 60%. 2 more measured bands couldn't be matched with a calculated one. 1 hadn't finished, and couldn't turn the verdict. That missed our marks, which were a median of 2.5%, nine in ten within 6%, four signs in five, and differences to 50%."}], "members": [{"member": "AlN(10-10), with one NH₂ on each top Al and one H on each top N", "note": "Here it's the mean N–H stretch of weakly hydrogen-bonded NH₂ on Al and Hf. Its own record lists a doubt.", "r²SCAN+rVV10": 3409.0, "rev-vdW-DF2": 3287.0, "PBEsol": 3287.0}, {"member": "β-Si₃N₄(0001) with 6.0 NH₂ and 6.0 NH per nm²", "note": "Here it's the mean N–H stretch of weakly hydrogen-bonded NH₂ on Hf and Si.", "r²SCAN+rVV10": 3485.0, "rev-vdW-DF2": 3378.0, "PBEsol": 3390.0}], "agreement": {"margin": 10.0, "all methods": {"on_each_member's_sign": {"agree": 2, "disagree": 0}, "on_each_pair's_order": {"agree": 1, "disagree": 0}}, "rev-vdW-DF2 against r²SCAN+rVV10": {"on_each_member's_sign": {"agree": 2, "disagree": 0}, "on_each_pair's_order": {"agree": 1, "disagree": 0}, "mean_difference": -114.0, "mean_absolute_difference_as_percent_of_the_mean_size": 3.3, "mean_absolute_difference_in_changes_between_members_as_percent_of_their_mean_size": 19.7}, "PBEsol against r²SCAN+rVV10": {"on_each_member's_sign": {"agree": 2, "disagree": 0}, "on_each_pair's_order": {"agree": 1, "disagree": 0}, "mean_difference": -108.0, "mean_absolute_difference_as_percent_of_the_mean_size": 3.1, "mean_absolute_difference_in_changes_between_members_as_percent_of_their_mean_size": 35.5}}}, {"quantity": "the harmonic wavenumber of the mean N–H stretch of weakly hydrogen-bonded NH on A and M, after the step, in cm⁻¹", "methods_and_checks": [{"for": ["AlN(10-10), with one NH₂ on each top Al and one H on each top N"], "about": "Plane-wave PAW DFT on slabs in VASP 6.6.1, with each method's force constants at its own minimum, for the atoms around the named group alone. In the quantity's name, M stands for an added group's central atom, A for one of the face's own atoms other than C, N, O or a chalcogen, and Hal for a halogen. A mean is over r²SCAN+rVV10's modes of that motion, by our code's assignment, whatever their phase or intensity, so neither it nor a highest mode need be where a member's band peaks. The other methods' modes are matched to those. Anharmonicity, which these values lack, lowers a stretch of H by about 4%, or more if it's hydrogen-bonded. Against 31 measured bands of groups on semiconductors, r²SCAN+rVV10's wavenumbers (with anharmonicity for stretches of H, and otherwise harmonic) are a median 0.6% off, or 12 cm⁻¹, with 12 too high. 30 are within 6%, and the worst is 7% off. Of 23 differences of 20 cm⁻¹ or more between like bands, 23 have the right sign, and their median error is 30%. That passed our marks, which were a median of 2.5%, nine in ten within 6%, four signs in five, and differences to 50%."}, {"for": ["β-Si₃N₄(0001) with 6.0 NH₂ and 6.0 NH per nm²", "β-Si₃N₄(10-10) with 4.5 NH₂ and 4.5 NH per nm²"], "about": "Plane-wave PAW DFT on slabs in VASP 6.6.1, with each method's force constants at its own minimum, for the atoms around the named group alone. In the quantity's name, M stands for an added group's central atom, A for one of the face's own atoms other than C, N, O or a chalcogen, and Hal for a halogen. A mean is over r²SCAN+rVV10's modes of that motion, by our code's assignment, whatever their phase or intensity, so neither it nor a highest mode need be where a member's band peaks. The other methods' modes are matched to those. Anharmonicity, which these values lack, lowers a stretch of H by about 4%, or more if it's hydrogen-bonded. Against 27 measured bands of groups on oxides and nitrides, mostly as powders or films, r²SCAN+rVV10's wavenumbers (with anharmonicity for stretches of H, and otherwise harmonic) are a median 1.5% off, or 27 cm⁻¹, with 11 too high. 25 are within 6%, and the worst is 9% off. Of 24 differences of 20 cm⁻¹ or more between like bands, 19 have the right sign, and their median error is 60%. 2 more measured bands couldn't be matched with a calculated one. 1 hadn't finished, and couldn't turn the verdict. That missed our marks, which were a median of 2.5%, nine in ten within 6%, four signs in five, and differences to 50%."}], "members": [{"member": "AlN(10-10), with one NH₂ on each top Al and one H on each top N", "note": "Here it's the mean N–H stretch of weakly hydrogen-bonded NH on Al and Hf. Its own record lists a doubt.", "r²SCAN+rVV10": 3401.0, "rev-vdW-DF2": 3294.0, "PBEsol": 3305.0}, {"member": "β-Si₃N₄(0001) with 6.0 NH₂ and 6.0 NH per nm²", "note": "Here it's the mean N–H stretch of weakly hydrogen-bonded NH on Hf and Si.", "r²SCAN+rVV10": 3524.0, "rev-vdW-DF2": 3415.0, "PBEsol": 3414.0}, {"member": "β-Si₃N₄(10-10) with 4.5 NH₂ and 4.5 NH per nm²", "note": "Here it's the mean N–H stretch of weakly hydrogen-bonded NH on Hf and Si.", "r²SCAN+rVV10": 3504.0, "rev-vdW-DF2": 3401.0, "PBEsol": 3393.0}], "agreement": {"margin": 10.0, "all methods": {"on_each_member's_sign": {"agree": 3, "disagree": 0}, "on_each_pair's_order": {"agree": 3, "disagree": 0}}, "rev-vdW-DF2 against r²SCAN+rVV10": {"on_each_member's_sign": {"agree": 3, "disagree": 0}, "on_each_pair's_order": {"agree": 3, "disagree": 0}, "mean_difference": -106.0, "mean_absolute_difference_as_percent_of_the_mean_size": 3.1, "mean_absolute_difference_in_changes_between_members_as_percent_of_their_mean_size": 4.9}, "PBEsol against r²SCAN+rVV10": {"on_each_member's_sign": {"agree": 3, "disagree": 0}, "on_each_pair's_order": {"agree": 3, "disagree": 0}, "mean_difference": -106.0, "mean_absolute_difference_as_percent_of_the_mean_size": 3.0, "mean_absolute_difference_in_changes_between_members_as_percent_of_their_mean_size": 12.2}}}, {"quantity": "the harmonic wavenumber of the mean scissor of NH₂ on A and M, after the step, in cm⁻¹", "methods_and_checks": [{"for": ["AlN(10-10), with one NH₂ on each top Al and one H on each top N"], "about": "Plane-wave PAW DFT on slabs in VASP 6.6.1, with each method's force constants at its own minimum, for the atoms around the named group alone. In the quantity's name, M stands for an added group's central atom, A for one of the face's own atoms other than C, N, O or a chalcogen, and Hal for a halogen. A mean is over r²SCAN+rVV10's modes of that motion, by our code's assignment, whatever their phase or intensity, so neither it nor a highest mode need be where a member's band peaks. The other methods' modes are matched to those. Anharmonicity, which these values lack, lowers a stretch of H by about 4%, or more if it's hydrogen-bonded. Against 31 measured bands of groups on semiconductors, r²SCAN+rVV10's wavenumbers (with anharmonicity for stretches of H, and otherwise harmonic) are a median 0.6% off, or 12 cm⁻¹, with 12 too high. 30 are within 6%, and the worst is 7% off. Of 23 differences of 20 cm⁻¹ or more between like bands, 23 have the right sign, and their median error is 30%. That passed our marks, which were a median of 2.5%, nine in ten within 6%, four signs in five, and differences to 50%."}, {"for": ["β-Si₃N₄(0001) with 6.0 NH₂ and 6.0 NH per nm²", "β-Si₃N₄(10-10) with 4.5 NH₂ and 4.5 NH per nm²"], "about": "Plane-wave PAW DFT on slabs in VASP 6.6.1, with each method's force constants at its own minimum, for the atoms around the named group alone. In the quantity's name, M stands for an added group's central atom, A for one of the face's own atoms other than C, N, O or a chalcogen, and Hal for a halogen. A mean is over r²SCAN+rVV10's modes of that motion, by our code's assignment, whatever their phase or intensity, so neither it nor a highest mode need be where a member's band peaks. The other methods' modes are matched to those. Anharmonicity, which these values lack, lowers a stretch of H by about 4%, or more if it's hydrogen-bonded. Against 27 measured bands of groups on oxides and nitrides, mostly as powders or films, r²SCAN+rVV10's wavenumbers (with anharmonicity for stretches of H, and otherwise harmonic) are a median 1.5% off, or 27 cm⁻¹, with 11 too high. 25 are within 6%, and the worst is 9% off. Of 24 differences of 20 cm⁻¹ or more between like bands, 19 have the right sign, and their median error is 60%. 2 more measured bands couldn't be matched with a calculated one. 1 hadn't finished, and couldn't turn the verdict. That missed our marks, which were a median of 2.5%, nine in ten within 6%, four signs in five, and differences to 50%."}], "members": [{"member": "AlN(10-10), with one NH₂ on each top Al and one H on each top N", "note": "Here it's the mean scissor of NH₂ on Al and Hf. Its own record lists a doubt.", "r²SCAN+rVV10": 1576.0, "rev-vdW-DF2": 1540.0, "PBEsol": 1517.0}, {"member": "β-Si₃N₄(0001) with 6.0 NH₂ and 6.0 NH per nm²", "note": "Here it's the mean scissor of NH₂ on Hf and Si.", "r²SCAN+rVV10": 1575.0, "rev-vdW-DF2": 1533.0, "PBEsol": 1507.0}, {"member": "β-Si₃N₄(10-10) with 4.5 NH₂ and 4.5 NH per nm²", "note": "Here it's the mean scissor of NH₂ on Hf and Si.", "r²SCAN+rVV10": 1580.0, "rev-vdW-DF2": 1536.0, "PBEsol": 1516.0}], "agreement": {"margin": 10.0, "all methods": {"on_each_member's_sign": {"agree": 3, "disagree": 0}, "on_each_pair's_order": {"agree": 0, "disagree": 0, "too_close_to_tell": 3}}, "rev-vdW-DF2 against r²SCAN+rVV10": {"on_each_member's_sign": {"agree": 3, "disagree": 0}, "on_each_pair's_order": {"agree": 0, "disagree": 0, "too_close_to_tell": 3}, "mean_difference": -40.7, "mean_absolute_difference_as_percent_of_the_mean_size": 2.6, "mean_absolute_difference_in_changes_between_members_as_percent_of_their_mean_size": null}, "PBEsol against r²SCAN+rVV10": {"on_each_member's_sign": {"agree": 3, "disagree": 0}, "on_each_pair's_order": {"agree": 0, "disagree": 0, "too_close_to_tell": 3}, "mean_difference": -63.7, "mean_absolute_difference_as_percent_of_the_mean_size": 4.0, "mean_absolute_difference_in_changes_between_members_as_percent_of_their_mean_size": null}}}, {"quantity": "the harmonic wavenumber of the highest heavy-atom stretch of NH on A and M, after the step, in cm⁻¹", "methods_and_checks": [{"for": ["AlN(10-10), with one NH₂ on each top Al and one H on each top N"], "about": "Plane-wave PAW DFT on slabs in VASP 6.6.1, with each method's force constants at its own minimum, for the atoms around the named group alone. In the quantity's name, M stands for an added group's central atom, A for one of the face's own atoms other than C, N, O or a chalcogen, and Hal for a halogen. A mean is over r²SCAN+rVV10's modes of that motion, by our code's assignment, whatever their phase or intensity, so neither it nor a highest mode need be where a member's band peaks. The other methods' modes are matched to those. Anharmonicity, which these values lack, lowers a stretch of H by about 4%, or more if it's hydrogen-bonded. Against 31 measured bands of groups on semiconductors, r²SCAN+rVV10's wavenumbers (with anharmonicity for stretches of H, and otherwise harmonic) are a median 0.6% off, or 12 cm⁻¹, with 12 too high. 30 are within 6%, and the worst is 7% off. Of 23 differences of 20 cm⁻¹ or more between like bands, 23 have the right sign, and their median error is 30%. That passed our marks, which were a median of 2.5%, nine in ten within 6%, four signs in five, and differences to 50%."}, {"for": ["β-Si₃N₄(0001) with 6.0 NH₂ and 6.0 NH per nm²"], "about": "Plane-wave PAW DFT on slabs in VASP 6.6.1, with each method's force constants at its own minimum, for the atoms around the named group alone. In the quantity's name, M stands for an added group's central atom, A for one of the face's own atoms other than C, N, O or a chalcogen, and Hal for a halogen. A mean is over r²SCAN+rVV10's modes of that motion, by our code's assignment, whatever their phase or intensity, so neither it nor a highest mode need be where a member's band peaks. The other methods' modes are matched to those. Anharmonicity, which these values lack, lowers a stretch of H by about 4%, or more if it's hydrogen-bonded. Against 27 measured bands of groups on oxides and nitrides, mostly as powders or films, r²SCAN+rVV10's wavenumbers (with anharmonicity for stretches of H, and otherwise harmonic) are a median 1.5% off, or 27 cm⁻¹, with 11 too high. 25 are within 6%, and the worst is 9% off. Of 24 differences of 20 cm⁻¹ or more between like bands, 19 have the right sign, and their median error is 60%. 2 more measured bands couldn't be matched with a calculated one. 1 hadn't finished, and couldn't turn the verdict. That missed our marks, which were a median of 2.5%, nine in ten within 6%, four signs in five, and differences to 50%."}], "members": [{"member": "AlN(10-10), with one NH₂ on each top Al and one H on each top N", "note": "Here it's the highest heavy-atom stretch of NH on Al and Hf. Its own record lists a doubt.", "r²SCAN+rVV10": 818.0, "rev-vdW-DF2": 797.0, "PBEsol": 784.0}, {"member": "β-Si₃N₄(0001) with 6.0 NH₂ and 6.0 NH per nm²", "note": "Here it's the highest heavy-atom stretch of NH on Hf and Si.", "r²SCAN+rVV10": 892.0, "rev-vdW-DF2": 869.0, "PBEsol": 869.0}], "agreement": {"margin": 10.0, "all methods": {"on_each_member's_sign": {"agree": 2, "disagree": 0}, "on_each_pair's_order": {"agree": 1, "disagree": 0}}, "rev-vdW-DF2 against r²SCAN+rVV10": {"on_each_member's_sign": {"agree": 2, "disagree": 0}, "on_each_pair's_order": {"agree": 1, "disagree": 0}, "mean_difference": -22.0, "mean_absolute_difference_as_percent_of_the_mean_size": 2.6, "mean_absolute_difference_in_changes_between_members_as_percent_of_their_mean_size": 2.7}, "PBEsol against r²SCAN+rVV10": {"on_each_member's_sign": {"agree": 2, "disagree": 0}, "on_each_pair's_order": {"agree": 1, "disagree": 0}, "mean_difference": -28.5, "mean_absolute_difference_as_percent_of_the_mean_size": 3.3, "mean_absolute_difference_in_changes_between_members_as_percent_of_their_mean_size": 14.9}}}, {"quantity": "the harmonic wavenumber of the highest heavy-atom stretch of NH₂ on A and M, after the step, in cm⁻¹", "methods_and_checks": [{"for": ["AlN(10-10), with one NH₂ on each top Al and one H on each top N"], "about": "Plane-wave PAW DFT on slabs in VASP 6.6.1, with each method's force constants at its own minimum, for the atoms around the named group alone. In the quantity's name, M stands for an added group's central atom, A for one of the face's own atoms other than C, N, O or a chalcogen, and Hal for a halogen. A mean is over r²SCAN+rVV10's modes of that motion, by our code's assignment, whatever their phase or intensity, so neither it nor a highest mode need be where a member's band peaks. The other methods' modes are matched to those. Anharmonicity, which these values lack, lowers a stretch of H by about 4%, or more if it's hydrogen-bonded. Against 31 measured bands of groups on semiconductors, r²SCAN+rVV10's wavenumbers (with anharmonicity for stretches of H, and otherwise harmonic) are a median 0.6% off, or 12 cm⁻¹, with 12 too high. 30 are within 6%, and the worst is 7% off. Of 23 differences of 20 cm⁻¹ or more between like bands, 23 have the right sign, and their median error is 30%. That passed our marks, which were a median of 2.5%, nine in ten within 6%, four signs in five, and differences to 50%."}, {"for": ["β-Si₃N₄(0001) with 6.0 NH₂ and 6.0 NH per nm²"], "about": "Plane-wave PAW DFT on slabs in VASP 6.6.1, with each method's force constants at its own minimum, for the atoms around the named group alone. In the quantity's name, M stands for an added group's central atom, A for one of the face's own atoms other than C, N, O or a chalcogen, and Hal for a halogen. A mean is over r²SCAN+rVV10's modes of that motion, by our code's assignment, whatever their phase or intensity, so neither it nor a highest mode need be where a member's band peaks. The other methods' modes are matched to those. Anharmonicity, which these values lack, lowers a stretch of H by about 4%, or more if it's hydrogen-bonded. Against 27 measured bands of groups on oxides and nitrides, mostly as powders or films, r²SCAN+rVV10's wavenumbers (with anharmonicity for stretches of H, and otherwise harmonic) are a median 1.5% off, or 27 cm⁻¹, with 11 too high. 25 are within 6%, and the worst is 9% off. Of 24 differences of 20 cm⁻¹ or more between like bands, 19 have the right sign, and their median error is 60%. 2 more measured bands couldn't be matched with a calculated one. 1 hadn't finished, and couldn't turn the verdict. That missed our marks, which were a median of 2.5%, nine in ten within 6%, four signs in five, and differences to 50%."}], "members": [{"member": "AlN(10-10), with one NH₂ on each top Al and one H on each top N", "note": "Here it's the highest heavy-atom stretch of NH₂ on Al and Hf. Its own record lists a doubt.", "r²SCAN+rVV10": 690.0, "rev-vdW-DF2": 666.0, "PBEsol": 665.0}, {"member": "β-Si₃N₄(0001) with 6.0 NH₂ and 6.0 NH per nm²", "note": "Here it's the highest heavy-atom stretch of NH₂ on Hf and Si.", "r²SCAN+rVV10": 792.0, "rev-vdW-DF2": 766.0, "PBEsol": 775.0}], "agreement": {"margin": 10.0, "all methods": {"on_each_member's_sign": {"agree": 2, "disagree": 0}, "on_each_pair's_order": {"agree": 1, "disagree": 0}}, "rev-vdW-DF2 against r²SCAN+rVV10": {"on_each_member's_sign": {"agree": 2, "disagree": 0}, "on_each_pair's_order": {"agree": 1, "disagree": 0}, "mean_difference": -25.0, "mean_absolute_difference_as_percent_of_the_mean_size": 3.4, "mean_absolute_difference_in_changes_between_members_as_percent_of_their_mean_size": 2.0}, "PBEsol against r²SCAN+rVV10": {"on_each_member's_sign": {"agree": 2, "disagree": 0}, "on_each_pair's_order": {"agree": 1, "disagree": 0}, "mean_difference": -21.0, "mean_absolute_difference_as_percent_of_the_mean_size": 2.8, "mean_absolute_difference_in_changes_between_members_as_percent_of_their_mean_size": 7.8}}}, {"quantity": "the harmonic wavenumber of the mean N–H stretch of weakly hydrogen-bonded NH₂ on A, after the step, in cm⁻¹", "methods_and_checks": ["Plane-wave PAW DFT on slabs in VASP 6.6.1, with each method's force constants at its own minimum, for the atoms around the named group alone. In the quantity's name, M stands for an added group's central atom, A for one of the face's own atoms other than C, N, O or a chalcogen, and Hal for a halogen. A mean is over r²SCAN+rVV10's modes of that motion, by our code's assignment, whatever their phase or intensity, so neither it nor a highest mode need be where a member's band peaks. The other methods' modes are matched to those. Anharmonicity, which these values lack, lowers a stretch of H by about 4%, or more if it's hydrogen-bonded. Against 27 measured bands of groups on oxides and nitrides, mostly as powders or films, r²SCAN+rVV10's wavenumbers (with anharmonicity for stretches of H, and otherwise harmonic) are a median 1.5% off, or 27 cm⁻¹, with 11 too high. 25 are within 6%, and the worst is 9% off. Of 24 differences of 20 cm⁻¹ or more between like bands, 19 have the right sign, and their median error is 60%. 2 more measured bands couldn't be matched with a calculated one. 1 hadn't finished, and couldn't turn the verdict. That missed our marks, which were a median of 2.5%, nine in ten within 6%, four signs in five, and differences to 50%."], "members": [{"member": "amorphous Si₃N₄ with 4.3 NH₂ and 4.3 NH per nm²", "note": "Here it's the mean N–H stretch of weakly hydrogen-bonded NH₂ on Si.", "r²SCAN+rVV10": 3508.0, "rev-vdW-DF2": 3404.0, "PBEsol": 3396.0}, {"member": "β-Si₃N₄(10-10) with 4.5 NH₂ and 4.5 NH per nm²", "note": "Here it's the mean N–H stretch of weakly hydrogen-bonded NH₂ on Si.", "r²SCAN+rVV10": 3480.0, "rev-vdW-DF2": 3371.0, "PBEsol": 3355.0}], "agreement": {"margin": 10.0, "all methods": {"on_each_member's_sign": {"agree": 2, "disagree": 0}, "on_each_pair's_order": {"agree": 1, "disagree": 0}}, "rev-vdW-DF2 against r²SCAN+rVV10": {"on_each_member's_sign": {"agree": 2, "disagree": 0}, "on_each_pair's_order": {"agree": 1, "disagree": 0}, "mean_difference": -106.0, "mean_absolute_difference_as_percent_of_the_mean_size": 3.0, "mean_absolute_difference_in_changes_between_members_as_percent_of_their_mean_size": 17.9}, "PBEsol against r²SCAN+rVV10": {"on_each_member's_sign": {"agree": 2, "disagree": 0}, "on_each_pair's_order": {"agree": 1, "disagree": 0}, "mean_difference": -118.0, "mean_absolute_difference_as_percent_of_the_mean_size": 3.4, "mean_absolute_difference_in_changes_between_members_as_percent_of_their_mean_size": 46.4}}}, {"quantity": "the harmonic wavenumber of the mean N–H stretch of NH₂ on A, after the step, in cm⁻¹", "methods_and_checks": ["Plane-wave PAW DFT on slabs in VASP 6.6.1, with each method's force constants at its own minimum, for the atoms around the named group alone. In the quantity's name, M stands for an added group's central atom, A for one of the face's own atoms other than C, N, O or a chalcogen, and Hal for a halogen. A mean is over r²SCAN+rVV10's modes of that motion, by our code's assignment, whatever their phase or intensity, so neither it nor a highest mode need be where a member's band peaks. The other methods' modes are matched to those. Anharmonicity, which these values lack, lowers a stretch of H by about 4%, or more if it's hydrogen-bonded. Against 27 measured bands of groups on oxides and nitrides, mostly as powders or films, r²SCAN+rVV10's wavenumbers (with anharmonicity for stretches of H, and otherwise harmonic) are a median 1.5% off, or 27 cm⁻¹, with 11 too high. 25 are within 6%, and the worst is 9% off. Of 24 differences of 20 cm⁻¹ or more between like bands, 19 have the right sign, and their median error is 60%. 2 more measured bands couldn't be matched with a calculated one. 1 hadn't finished, and couldn't turn the verdict. That missed our marks, which were a median of 2.5%, nine in ten within 6%, four signs in five, and differences to 50%."], "members": [{"member": "β-Si₃N₄(0001) with 6.0 NH₂ and 6.0 NH per nm²", "note": "Here it's the mean N–H stretch of NH₂ on Si.", "r²SCAN+rVV10": 3527.0, "rev-vdW-DF2": 3419.0, "PBEsol": 3439.0}, {"member": "β-Si₃N₄(10-10) with 4.5 NH₂ and 4.5 NH per nm²", "note": "Here it's the mean N–H stretch of NH₂ on Si.", "r²SCAN+rVV10": 3566.0, "rev-vdW-DF2": 3463.0, "PBEsol": 3475.0}], "agreement": {"margin": 10.0, "all methods": {"on_each_member's_sign": {"agree": 2, "disagree": 0}, "on_each_pair's_order": {"agree": 1, "disagree": 0}}, "rev-vdW-DF2 against r²SCAN+rVV10": {"on_each_member's_sign": {"agree": 2, "disagree": 0}, "on_each_pair's_order": {"agree": 1, "disagree": 0}, "mean_difference": -106.0, "mean_absolute_difference_as_percent_of_the_mean_size": 3.0, "mean_absolute_difference_in_changes_between_members_as_percent_of_their_mean_size": 12.8}, "PBEsol against r²SCAN+rVV10": {"on_each_member's_sign": {"agree": 2, "disagree": 0}, "on_each_pair's_order": {"agree": 1, "disagree": 0}, "mean_difference": -89.5, "mean_absolute_difference_as_percent_of_the_mean_size": 2.5, "mean_absolute_difference_in_changes_between_members_as_percent_of_their_mean_size": 7.7}}}]}